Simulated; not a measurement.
{"material": "Fe(110) on Pt₂Si(101) (ThH₂ structure)", "family": "metal films on silicides and a germanide", "design": {"metal": "Fe(110)", "substrate": "Pt2Si(101)"}, "interface": "Fe(110) on Pt₂Si(101) (ThH₂ structure)", "metal_structure": "bcc", "model": "A clean film on a clean face, at 0 K. It is strained to a common cell with at least six of its atoms to a layer, and never to a smaller one or a multiple of that, even where the two lattices match, so it usually meets the face at many different sites. The work of adhesion is the work to part them, or twice the metal's surface energy if that is less. The contact angle follows from it by the Young–Dupré equation.", "method": "r²SCAN+rVV10 with PAW at 450 eV, in the DFT code. The learned potential PET-MAD searched for the face's reconstruction and the film's placing, and DFT relaxed the lowest that it found, with the ceramic's lower half held and the film's outer layers rigid. There is no dipole correction. Each material's crystal and surface energy, and an insulator's band edges, were calculated once beforehand, and aren't among this design's timed runs.", "check_against_measurements": {"summary": "No measurement of wetting was found for these crystals, so the values are unchecked. On insulating oxides and halides, the same method's changes were 0.73 J/m² off, against 0.84 for predicting none.", "properties": {}}, "warnings": ["PET-MAD has no spin and distorts iron films, so this placing is little better than random. A defect left in the film can lower the work by about 0.25 J/m².", "The pair was screened for reactions by a potential with no spin, which can miss this metal's."], "work_of_adhesion_J_per_m2": 3.62, "work_to_part_J_per_m2": 3.62, "work_to_part_before_sides_relax_J_per_m2": 3.92, "work_to_part_by_PET_MAD_J_per_m2": 3.6, "given_back_as_sides_relax_J_per_m2": {"film": 0.11, "ceramic": 0.19}, "contact_angle_degrees": 74, "metal_surface_energy_J_per_m2": 2.84, "ceramic_surface_energy_mean_of_both_faces_J_per_m2": 1.71, "first_layer_above_highest_ceramic_atom_angstrom": 2.07, "first_layer_to_nearest_ceramic_atom": {"Fe–Pt": {"least_angstrom": 2.41, "mean_angstrom": 2.62, "film_atoms": 15, "film_atoms_near_the_least": 11, "near_means_within_angstrom": 0.35}, "Fe–Si": {"least_angstrom": 2.53, "mean_angstrom": 2.89, "film_atoms": 15, "film_atoms_near_the_least": 8, "near_means_within_angstrom": 0.35}}, "in_the_top_angstrom_of_a_cell_of_the_bare_face": "1 Pt and 1 Si", "area_angstrom2": 84.0, "film_principal_strains": [0.0048, -0.0325], "angle_as_laid_between_film_shortest_in_plane_bond_and_face_shortest_repeat_degrees": 11.4, "k_mesh": [4, 2, 1], "crystals": ["Pt₂Si is indexed in I4/mmm, with a = 3.935 Å, c = 5.933 Å, as DFT relaxed it. It started from the Crystallography Open Database's entry 1539010, which PET-MAD relaxed first."], "structure_relaxed_by_PET_MAD": {"cell_angstrom": [[-5.97, -3.444, 0.0], [6.491, -10.331, 0.0], [0.0, 0.0, 26.54]], "elements": ["Pt", "Pt", "Pt", "Pt", "Pt", "Pt", "Si", "Si", "Si", "Si", "Si", "Si", "Pt", "Pt", "Pt", "Pt", "Pt", "Pt", "Pt", "Pt", "Pt", "Pt", "Pt", "Pt", "Si", "Si", "Si", "Si", "Si", "Si", "Pt", "Pt", "Pt", "Pt", "Pt", "Pt", "Pt", "Pt", "Pt", "Pt", "Pt", "Pt", "Si", "Si", "Si", "Si", "Si", "Si", "Pt", "Pt", "Pt", "Pt", "Pt", "Pt", "Fe", "Fe", "Fe", "Fe", "Fe", "Fe", "Fe", "Fe", "Fe", "Fe", "Fe", "Fe", "Fe", "Fe", "Fe", "Fe", "Fe", "Fe", "Fe", "Fe", "Fe", "Fe", "Fe", "Fe", "Fe", "Fe", "Fe", "Fe", "Fe", "Fe", "Fe", "Fe", "Fe", "Fe", "Fe", "Fe", "Fe", "Fe", "Fe", "Fe", "Fe", "Fe", "Fe", "Fe", "Fe", "Fe", "Fe", "Fe", "Fe", "Fe", "Fe", "Fe", "Fe", "Fe", "Fe", "Fe", "Fe", "Fe", "Fe", "Fe"], "positions_angstrom": [[1.759, -7.718, 5.5], [-2.308, -7.718, 5.5], [-0.405, -4.274, 5.5], [-4.472, -4.274, 5.5], [3.923, -11.161, 5.5], [-0.144, -11.161, 5.5], [-0.244, -8.858, 6.004], [1.659, -5.414, 6.004], [-2.408, -5.414, 6.004], [-0.505, -1.97, 6.004], [1.92, -12.301, 6.004], [3.823, -8.858, 6.004], [1.857, -10.019, 6.941], [3.76, -6.575, 6.941], [-0.307, -6.575, 6.941], [1.596, -3.131, 6.941], [-2.471, -3.131, 6.941], [5.924, -10.019, 6.941], [-0.176, -8.895, 8.523], [1.727, -5.451, 8.523], [-2.34, -5.451, 8.523], [-0.437, -2.007, 8.523], [1.987, -12.338, 8.523], [3.891, -8.895, 8.523], [1.903, -10.043, 9.353], [3.806, -6.599, 9.353], [-0.26, -6.599, 9.353], [1.643, -3.156, 9.353], [-2.424, -3.156, 9.353], [5.97, -10.043, 9.353], [1.802, -7.75, 10.171], [-2.28, -7.756, 10.145], [-0.369, -4.288, 10.162], [-4.392, -4.32, 10.191], [3.962, -11.187, 10.221], [-0.07, -11.157, 10.193], [1.929, -9.961, 11.833], [3.802, -6.68, 11.742], [-0.256, -6.581, 11.694], [1.602, -3.213, 11.768], [-2.377, -3.211, 11.791], [6.078, -10.023, 11.685], [1.956, -7.968, 13.51], [-2.295, -7.816, 12.565], [-0.302, -4.289, 13.518], [-4.269, -4.358, 12.798], [3.977, -11.273, 12.761], [0.017, -11.096, 12.762], [-0.273, -8.792, 13.339], [1.72, -5.584, 13.21], [-2.265, -5.588, 13.317], [-0.4, -1.921, 13.21], [1.984, -12.367, 13.41], [4.109, -8.984, 13.225], [-1.73, -4.628, 15.582], [-0.358, -2.615, 15.514], [-5.147, -3.922, 15.146], [-0.408, -6.701, 15.43], [1.014, -4.584, 15.438], [-3.902, -5.877, 15.218], [0.888, -8.763, 15.585], [2.309, -6.65, 15.441], [-2.507, -7.984, 15.023], [2.134, -10.867, 15.536], [3.477, -8.744, 15.524], [-1.219, -10.15, 15.246], [-3.078, -2.605, 15.513], [4.84, -10.802, 15.179], [0.017, -12.091, 15.137], [-3.656, -4.414, 16.985], [-1.654, -3.071, 17.273], [-0.288, -1.057, 17.178], [-2.331, -6.498, 16.938], [-0.308, -5.147, 17.24], [1.099, -3.126, 17.24], [-1.048, -8.522, 16.946], [0.975, -7.177, 17.232], [2.426, -5.169, 17.216], [0.259, -10.642, 16.996], [2.256, -9.276, 17.292], [3.668, -7.254, 17.246], [1.541, -12.696, 16.97], [3.615, -11.345, 17.164], [4.972, -9.364, 17.169], [-1.847, -4.363, 19.022], [-0.29, -2.526, 19.022], [-4.702, -4.133, 19.022], [-0.548, -6.429, 19.022], [1.009, -4.592, 19.022], [-3.404, -6.199, 19.022], [0.75, -8.495, 19.022], [2.307, -6.658, 19.022], [-2.106, -8.266, 19.022], [2.048, -10.561, 19.022], [3.605, -8.725, 19.022], [-0.808, -10.332, 19.022], [-3.145, -2.296, 19.022], [4.904, -10.791, 19.022], [0.491, -12.398, 19.022], [-3.275, -4.248, 21.04], [-1.717, -2.411, 21.04], [-0.16, -0.575, 21.04], [-1.976, -6.314, 21.04], [-0.419, -4.477, 21.04], [1.138, -2.641, 21.04], [-0.678, -8.38, 21.04], [0.879, -6.544, 21.04], [2.437, -4.707, 21.04], [0.62, -10.446, 21.04], [2.178, -8.61, 21.04], [3.735, -6.773, 21.04], [1.918, -12.513, 21.04], [3.476, -10.676, 21.04], [5.033, -8.839, 21.04]]}, "structure_relaxed_by_DFT": {"cell_angstrom": [[-5.97, -3.444, 0.0], [6.491, -10.331, 0.0], [0.0, 0.0, 26.54]], "elements": ["Pt", "Pt", "Pt", "Pt", "Pt", "Pt", "Si", "Si", "Si", "Si", "Si", "Si", "Pt", "Pt", "Pt", "Pt", "Pt", "Pt", "Pt", "Pt", "Pt", "Pt", "Pt", "Pt", "Si", "Si", "Si", "Si", "Si", "Si", "Pt", "Pt", "Pt", "Pt", "Pt", "Pt", "Pt", "Pt", "Pt", "Pt", "Pt", "Pt", "Si", "Si", "Si", "Si", "Si", "Si", "Pt", "Pt", "Pt", "Pt", "Pt", "Pt", "Fe", "Fe", "Fe", "Fe", "Fe", "Fe", "Fe", "Fe", "Fe", "Fe", "Fe", "Fe", "Fe", "Fe", "Fe", "Fe", "Fe", "Fe", "Fe", "Fe", "Fe", "Fe", "Fe", "Fe", "Fe", "Fe", "Fe", "Fe", "Fe", "Fe", "Fe", "Fe", "Fe", "Fe", "Fe", "Fe", "Fe", "Fe", "Fe", "Fe", "Fe", "Fe", "Fe", "Fe", "Fe", "Fe", "Fe", "Fe", "Fe", "Fe", "Fe", "Fe", "Fe", "Fe", "Fe", "Fe", "Fe", "Fe", "Fe", "Fe"], "positions_angstrom": [[1.759, -7.718, 5.5], [-2.308, -7.718, 5.5], [-0.405, -4.274, 5.5], [-4.472, -4.274, 5.5], [3.923, -11.161, 5.5], [-0.144, -11.161, 5.5], [-0.244, -8.858, 6.004], [1.659, -5.414, 6.004], [-2.408, -5.414, 6.004], [-0.505, -1.97, 6.004], [1.92, -12.301, 6.004], [3.823, -8.858, 6.004], [1.857, -10.019, 6.941], [3.76, -6.575, 6.941], [-0.307, -6.575, 6.941], [1.596, -3.131, 6.941], [-2.471, -3.131, 6.941], [5.924, -10.019, 6.941], [-0.176, -8.895, 8.523], [1.727, -5.451, 8.523], [-2.34, -5.451, 8.523], [-0.437, -2.007, 8.523], [1.987, -12.338, 8.523], [3.891, -8.895, 8.523], [1.903, -10.043, 9.353], [3.806, -6.599, 9.353], [-0.26, -6.599, 9.353], [1.643, -3.156, 9.353], [-2.424, -3.156, 9.353], [5.97, -10.043, 9.353], [1.805, -7.745, 10.17], [-2.258, -7.757, 10.168], [-0.358, -4.301, 10.151], [-4.404, -4.321, 10.154], [3.969, -11.186, 10.179], [-0.071, -11.166, 10.187], [1.973, -9.972, 11.816], [3.804, -6.693, 11.768], [-0.214, -6.557, 11.751], [1.599, -3.231, 11.76], [-2.365, -3.203, 11.754], [6.052, -10.054, 11.698], [1.997, -7.899, 13.361], [-2.209, -7.79, 12.599], [-0.274, -4.352, 13.225], [-4.349, -4.364, 12.632], [4.006, -11.253, 12.667], [0.033, -11.156, 12.695], [-0.195, -8.868, 13.31], [1.816, -5.521, 13.319], [-2.338, -5.524, 13.283], [-0.415, -1.968, 13.275], [2.021, -12.4, 13.327], [4.129, -8.987, 13.337], [-1.848, -4.4, 15.499], [-0.35, -2.573, 15.606], [-4.801, -4.136, 15.287], [-0.574, -6.47, 15.279], [0.894, -4.594, 15.522], [-3.528, -6.214, 15.431], [0.733, -8.508, 15.579], [2.233, -6.662, 15.556], [-2.193, -8.263, 15.297], [1.966, -10.592, 15.322], [3.412, -8.706, 15.62], [-0.935, -10.353, 15.373], [-3.153, -2.346, 15.471], [4.812, -10.81, 15.32], [0.348, -12.399, 15.373], [-3.379, -4.246, 17.461], [-1.816, -2.415, 17.524], [-0.244, -0.586, 17.444], [-2.058, -6.307, 17.449], [-0.497, -4.483, 17.535], [1.083, -2.645, 17.528], [-0.797, -8.377, 17.456], [0.772, -6.545, 17.503], [2.372, -4.719, 17.473], [0.524, -10.45, 17.46], [2.081, -8.619, 17.57], [3.667, -6.782, 17.513], [1.815, -12.509, 17.439], [3.395, -10.688, 17.46], [4.966, -8.855, 17.48], [-1.935, -4.364, 19.52], [-0.378, -2.528, 19.52], [-4.791, -4.134, 19.52], [-0.637, -6.43, 19.52], [0.92, -4.594, 19.52], [-3.492, -6.201, 19.52], [0.661, -8.496, 19.52], [2.219, -6.66, 19.52], [-2.194, -8.267, 19.52], [1.96, -10.563, 19.52], [3.517, -8.726, 19.52], [-0.896, -10.333, 19.52], [-3.233, -2.298, 19.52], [4.815, -10.792, 19.52], [0.402, -12.399, 19.52], [-3.363, -4.249, 21.539], [-1.806, -2.413, 21.539], [-0.248, -0.576, 21.539], [-2.065, -6.315, 21.539], [-0.507, -4.479, 21.539], [1.05, -2.642, 21.539], [-0.766, -8.382, 21.539], [0.791, -6.545, 21.539], [2.348, -4.708, 21.539], [0.532, -10.448, 21.539], [2.089, -8.611, 21.539], [3.646, -6.775, 21.539], [1.83, -12.514, 21.539], [3.387, -10.677, 21.539], [4.945, -8.841, 21.539]]}, "notes_on_the_results": {"warnings": ["The ceramic itself would cleave for less than the work of adhesion, at 3.42 J/m²."]}, "run_times": ["search of a film's placings with PET-MAD (114 atoms): 160 s on 16 vCPUs (AMD EPYC).", "r²SCAN+rVV10 relaxation of a slab (114 atoms): 1,240 s on 60 vCPUs (AMD EPYC).", "r²SCAN+rVV10 relaxation of a slab, 4 runs (54 to 60 atoms): 26 to 414 s each on 16 vCPUs (AMD EPYC)."]}